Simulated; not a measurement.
{"formula": "C5H8N2", "space_group": "P2_1/c", "property": "electric field gradients and quadrupole couplings", "method": {"name": "r²SCAN+rVV10", "program": "dft", "known_error": "In our tests on 74 crystals, 83 quadrupole couplings of various elements lay typically 10% from the measured ones, and within 25% four times in five, though small ones can be far off."}, "notes": ["The gradients are for atoms at rest. Vzz is the tensor's principal value of largest size. A coupling is the size of eQVzz/h, for the isotope's tabulated quadrupole moment Q (Stone, IAEA, INDC(NDS)-0833, 2021). A site's number counts its element's sites in the structure's order.", "Our tests had no ²H, and no ¹⁴N in a molecule. Where water or a CH₃, NH₃ or NH₄ group turns, a measured coupling is an average, and can be far smaller.", "The remaining notes are on the crystal's structure and ground state.", "In a crystal of molecules, the gap in r²SCAN+rVV10 was typically 35 to 45% narrower than by G₀W₀ in our tests."], "structure": {"cell": {"a": 8.054, "b": 7.15, "c": 11.16, "beta": 127.04}, "sites": [["C", "4e", 0.1232, 0.1676, 0.1893], ["C", "4e", 0.1637, 0.2224, 0.0915], ["C", "4e", 0.2479, 0.0535, 0.7554], ["C", "4e", 0.3081, 0.519, 0.0642], ["C", "4e", 0.3245, 0.6295, 0.3327], ["H", "4e", 0.0586, 0.0372, 0.1928], ["H", "4e", 0.1453, 0.158, -0.0034], ["H", "4e", 0.2032, 0.6384, 0.0107], ["H", "4e", 0.223, 0.7441, 0.2603], ["H", "4e", 0.3018, 0.0633, 0.4796], ["H", "4e", 0.3289, 0.6275, 0.4321], ["H", "4e", 0.4811, 0.6589, 0.3679], ["H", "4e", 0.4668, 0.5688, 0.1476], ["N", "4e", 0.1757, 0.1922, 0.7908], ["N", "4e", 0.2437, 0.0996, 0.6353]], "relaxed_in": "r²SCAN+rVV10", "starting_structure": "a measured one from the Crystallography Open Database"}, "values": {"sites": {"C1": {"Vzz_1e21_V_per_m2": -1.67, "asymmetry": 0.27}, "C2": {"Vzz_1e21_V_per_m2": -2.43, "asymmetry": 0.58}, "C3": {"Vzz_1e21_V_per_m2": -1.82, "asymmetry": 0.16}, "C4": {"Vzz_1e21_V_per_m2": 3.61, "asymmetry": 0.1}, "C5": {"Vzz_1e21_V_per_m2": 0.91, "asymmetry": 0.27}, "H1": {"Vzz_1e21_V_per_m2": 2.88, "asymmetry": 0.09, "isotope": "2H", "quadrupole_coupling_size_MHz": 0.199, "highest_NQR_line_MHz": 0.154}, "H2": {"Vzz_1e21_V_per_m2": 2.84, "asymmetry": 0.09, "isotope": "2H", "quadrupole_coupling_size_MHz": 0.196, "highest_NQR_line_MHz": 0.152}, "H3": {"Vzz_1e21_V_per_m2": 2.68, "asymmetry": 0.08, "isotope": "2H", "quadrupole_coupling_size_MHz": 0.185, "highest_NQR_line_MHz": 0.143}, "H4": {"Vzz_1e21_V_per_m2": 2.77, "asymmetry": 0.04, "isotope": "2H", "quadrupole_coupling_size_MHz": 0.191, "highest_NQR_line_MHz": 0.145}, "H5": {"Vzz_1e21_V_per_m2": 2.69, "asymmetry": 0.08, "isotope": "2H", "quadrupole_coupling_size_MHz": 0.186, "highest_NQR_line_MHz": 0.143}, "H6": {"Vzz_1e21_V_per_m2": 2.86, "asymmetry": 0.03, "isotope": "2H", "quadrupole_coupling_size_MHz": 0.198, "highest_NQR_line_MHz": 0.15}, "H7": {"Vzz_1e21_V_per_m2": 2.78, "asymmetry": 0.04, "isotope": "2H", "quadrupole_coupling_size_MHz": 0.192, "highest_NQR_line_MHz": 0.146}, "H8": {"Vzz_1e21_V_per_m2": 2.69, "asymmetry": 0.08, "isotope": "2H", "quadrupole_coupling_size_MHz": 0.186, "highest_NQR_line_MHz": 0.143}, "N1": {"Vzz_1e21_V_per_m2": -7.49, "asymmetry": 0.14, "Vzz_axis": "at 52° to its shortest bond (to C)", "isotope": "14N", "quadrupole_coupling_size_MHz": 3.7, "highest_NQR_line_MHz": 2.9}, "N2": {"Vzz_1e21_V_per_m2": -5.25, "asymmetry": 0.21, "Vzz_axis": "at 90° to its shortest bond (to C)", "isotope": "14N", "quadrupole_coupling_size_MHz": 2.59, "highest_NQR_line_MHz": 2.08}}}, "ground_state": {"method": "r²SCAN+rVV10", "program": "dft", "energy_above_hull_meV_per_atom": 145, "magnetic_order": "none"}, "notes_on_the_results": {"notes": ["By Löwdin's projections, N1's p orbital along the axis of Vzz holds 1.58 electrons, and the two across it 1.19 each on average; N2's p orbital along the axis of Vzz holds 1.48 electrons, and the two across it 1.19 each on average. These counts move charge from anions to cations, so they compare only between sites with like neighbours, and to about 0.03 electron. In our tests such counts followed large changes of a gradient, but not always those of about 10%.", "The remaining notes are on the crystal's structure and ground state.", "Its volume ends 6% smaller than in the measured structure from which it began. The calculation leaves out thermal and zero-point expansion."]}, "run_times": {"this_property": ["r²SCAN+rVV10 single point with electric field gradients (60 atoms, 80 k-points): 18 s on 16 vCPUs (AMD EPYC).", "r²SCAN+rVV10 single point (60 atoms, 80 k-points): 22 s on 16 vCPUs (AMD EPYC).", "Together these used 11 vCPU-minutes."]}}